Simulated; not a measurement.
{"formula": "PuO3", "space_group": "Pm-3m", "property": "relaxed structure and formation energy", "method": {"name": "r²SCAN", "program": "dft", "known_error": "On compounds of Pa to Cm in our tests, with or without rVV10, it missed over 50 measured formation enthalpies by 0.07 to 0.08 eV per atom and 147 volumes by 2.2% on average."}, "notes": ["A learned potential took the relaxation's first steps, and DFT finished it. No distortion of lower symmetry was looked for, except any that an order of spins or orbitals brings, so the crystal may be unstable against one.", "The values with spin–orbit coupling rest on a further run, with no atom moved and the spins started along c. All the others leave it out. With Pa to Cm we haven't tested the coupling's effect on the formation energy against measurement, and it can differ much between functionals and between programs.", "The hull is built from a list of measured and predicted phases of these elements, in the same method. Most of those were relaxed by a learned potential and then loosely by DFT, which in a few left the potential's cell as it was.", "In our tests the cohesive energies of Th to Cm missed by up to 1 eV per atom.", "The density takes Pu's mass number as 244.", "The states at the Fermi level are averaged over about 0.1 eV.", "Our list of phases has no other structure of this formula, so none was compared.", "A partly filled 5f shell has several states in r²SCAN, and a calculation can end in one that is up to 0.1 eV per atom above the lowest, with another gap and another ranking of the magnetic orders.", "The moments on plutonium are the spins alone, without the orbital moment, which opposes the spin and is usually as large or larger. The real moments on plutonium, and their order, may be quite different, or they may vanish.", "Plutonium has no stable isotope, so this crystal is radioactive.", "r²SCAN can give a metal moments that are too large, or that the real one lacks, and can choose the wrong order."], "caution": "Some of these results are doubtful; see the notes after them.", "values": {"formation_energy_eV_per_atom": -2.462, "energy_above_hull_meV_per_atom": 231, "cohesive_energy_eV_per_atom": 5.4, "band_gap_eV": 0.0, "states_at_fermi_level_per_eV_per_atom": 0.6, "unenhanced_sommerfeld_coefficient_mJ_per_K2_per_mol_of_atoms": 1.41, "density_g_per_cm3": 7.08, "volume_Å3_per_atom": 17.12, "magnetic_order": "ferromagnetic", "kind_of_order_is_decided_in_this_method": true, "net_moment_μB_per_formula_unit": 2.0, "formation_energy_with_spin_orbit_eV_per_atom": -2.594, "band_gap_with_spin_orbit_eV": 0.0, "states_at_fermi_level_with_spin_orbit_per_eV_per_atom": 0.58, "dimensions_of_bonding": 3, "is_polar": false, "nearest_neighbours_Å": {"Pu–O": 2.05}, "neighbours": {"Pu": "6 O at 2.05 Å [PuO₆ octahedron]", "O": "2 Pu at 2.05 Å (180° apart)"}, "lowest_mixture_of_other_formulas": [{"formula": "PuO2", "space_group": "Fm-3m", "share_of_atoms": 0.75, "formation_energy_eV_per_atom": -3.581, "structure_is_from": "the Materials Project"}, {"formula": "O2", "space_group": "C2/m", "share_of_atoms": 0.25, "formation_energy_eV_per_atom": -0.028, "structure_is_from": "the Materials Project"}], "energy_above_that_mixture_meV_per_atom": 231}, "structure": {"cell": {"a": 4.091}, "sites": [["Pu", "1a", 0, 0, 0], ["O", "3d", 0.5, 0, 0]], "relaxed_in": "r²SCAN", "before_relaxation": {"source": "a guess, made by putting other elements into another crystal's structure, and relaxing or resizing it with learned potentials", "space_group": "Pm-3m", "cell": {"a": 4.097}, "sites": [["Pu", "1a", 0, 0, 0], ["O", "3d", 0.5, 0, 0]]}}, "notes_on_the_results": {"notes": ["Through its 6 O, Pu shares corners with 6 Pu (Pu–O–Pu 180°).", "The formation energy is relative to distorted δ-Pu (not its usual form, antiferromagnetic in r²SCAN, unlike the real metal) and O₂ molecules.", "The relaxed crystal is itself among the listed phases, one built by analogy with a form of UO₃.", "r²SCAN puts the filled 5f levels of plutonium too high and the empty ones too low, which can close a gap, and then makes its magnetic order unreliable. Such salts are usually insulators, so the real crystal may well have a gap."]}, "run_times": {"relaxation_and_ground_state": ["The learned potential PET-OMat, first guess at the structure, which DFT may not use (4 atoms): 9 s on 4 vCPUs (Intel Xeon).", "r²SCAN single point, 18 runs: from 4 s (4 atoms, 256 k-points, light settings) to 2.7 min (8 atoms, 648 k-points, spin-polarised) on 4 vCPUs (Intel Xeon), summing to 6.7 min.", "r²SCAN single point, 7 runs (spin-polarised, light settings): from 5 s (8 atoms, 128 k-points) to 20 s (16 atoms, 64 k-points) on 16 vCPUs, summing to 76 s.", "r²SCAN relaxation, 2 runs (4 atoms, spin-polarised): 31 s (9×9×9 k-mesh, 4 steps) and 62 s (588 k-points, 8 steps) on 4 vCPUs (Intel Xeon).", "r²SCAN relaxation, 3 runs (spin-polarised): from 31 s (4 atoms, 3,456 k-points, 4 steps) to 58 s (4 atoms, 3,136 k-points, 3 steps) on 16 vCPUs (Intel Xeon), summing to 2.3 min.", "r²SCAN single point with band energies (4 atoms, 3,136 k-points, bands at 283 k-points, spin-polarised): 15 s on 16 vCPUs (AMD EPYC).", "r²SCAN single point with band energies (4 atoms, 3,136 k-points, bands at 20 k-points, spin-polarised): 3.0 min on 4 vCPUs (Intel Xeon).", "r²SCAN single point with density of states (4 atoms, 2,000 k-points, spin-polarised): 32 s on 4 vCPUs (Intel Xeon).", "r²SCAN+SOC single point with density of states (4 atoms, 2,000 k-points): 2.3 min on 16 vCPUs (Intel Xeon).", "Together these used 2.4 vCPU-hours."]}}